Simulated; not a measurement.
{"formula": "Li2AgBiBr6", "space_group": "C2", "property": "refractive index and optical absorption", "method": {"name": "r²SCAN+rVV10 by independent particles, moved to HSE06's gap, without excitons, local fields, phonons or spin–orbit coupling", "program": "dft", "known_error": "In our tests on 54 crystals with direct gaps over 1.2 eV, it missed the refractive index measured below the gap by 3% on average, while Abbe numbers were about a quarter too high, and absorption near the edge was often only half the measured."}, "notes": ["If p, d or f levels of Bi form a band edge, spin–orbit coupling mixes them, which can shrink the spread between polarisations.", "The onsets share the error of HSE06's gap. In our tests on 56 compounds of Tl, Pb or Bi, HSE06 without spin–orbit coupling missed the measured gap by 0.5 eV on average, and was usually too wide.", "Coordinates of k are in the reciprocal axes of the conventional cell.", "The remaining notes are on the crystal's structure and ground state.", "r²SCAN+rVV10 puts Cu's and Ag's filled d levels too high, so such a compound's gap is typically 1 to 2 eV too narrow, and can close.", "With spin–orbit coupling a gap in r²SCAN+rVV10 is usually too narrow, so it needn't be nearer the real one than the gap without."], "caution": "Some of these results are doubtful; see the notes after them.", "structure": {"cell": {"a": 6.888, "b": 12.019, "c": 6.92, "beta": 109.33}, "sites": [["Li", "2a", 0, 0, 0], ["Li", "2a", 0, 0.3399, 0], ["Ag", "2b", 0, 0.5075, 0.5], ["Bi", "2a", 0, 0.6687, 0], ["Br", "4c", 0.2327, 0.1661, 0.2413], ["Br", "4c", 0.2505, 0.4957, 0.2449], ["Br", "4c", 0.2462, 0.3416, 0.7618]], "relaxed_in": "r²SCAN+rVV10", "starting_structure": "a calculated one, made by putting other elements into a structure from the Materials Project or the Crystallography Open Database and relaxing it with the learned potential PET-OMat"}, "values": {"refractive_index_at_long_wavelengths": 2.16, "electronic_permittivity": 4.66, "refractive_index_at_589_nm": 2.27, "refractive_index_at_589_nm_by_polarisation": {"at 23° from c": 2.2, "at 42° from a": 2.3, "along b": 2.32}, "birefringence_at_long_wavelengths": 0.091, "birefringence_at_589_nm": 0.126, "abbe_number": 13, "onset_of_direct_absorption_at_1_per_μm_eV": 3.63, "onset_above_band_gap_eV": 0.02, "onset_of_direct_absorption_at_10_per_μm_eV": 3.82, "direct_absorption_at_589_nm_per_μm": 0, "efficiency_of_an_ideal_solar_cell_0.5_μm_thick_by_direct_absorption_percent": 0.7}, "ground_state": {"method": "r²SCAN+rVV10", "program": "dft", "energy_above_hull_meV_per_atom": 6, "magnetic_order": "none"}, "notes_on_the_results": {"notes": ["Every transition is moved up by 0.56 eV, which makes the least direct gap 3.63 eV, as in HSE06. That is also its band gap, to within 0.02 eV.", "The transition across r²SCAN+rVV10's least direct gap, at the zone-boundary point k = (0, 0, 0.5), is allowed: its Kane energy 2|p|²/m is 1.18 eV, as a mean over polarisations.", "Some polarisation reaches 1 per μm at 3.63 eV, and at 3.83 eV all of them do, a spread of 0.20 eV. The first polarisation lies at 39° from c and the last at 35° from c, 74° apart.", "Up to 11 eV, the mean ε₂, smoothed by 0.1 eV, has peaks of 6.3 at 4.6 eV, 6.4 at 5.2 eV, 5.9 at 5.9 eV and 5.0 at 9.8 eV.", "Spin–orbit coupling, which is left out, narrows the least direct gap by 0.81 eV, and may move the onsets by as much. A solar cell's efficiency could be far from this one."]}, "run_times": {"this_property": ["HSE06 single point with band energies (10 atoms, 3×3×3 k-mesh, bands at 10 k-points): 27 s on 16 vCPUs (AMD EPYC).", "r²SCAN+rVV10 single point with independent-particle optics (10 atoms, 4×4×4 k-mesh, 90 bands, k·p interpolation between the k-points): 56 s on 4 vCPUs (Intel Xeon).", "r²SCAN+rVV10 single point with independent-particle optics (10 atoms, 4×4×4 k-mesh, 1 k-point for the optics, 22 empty bands): 34 s on 4 vCPUs (Intel Xeon).", "Together these used 13 vCPU-minutes."]}}